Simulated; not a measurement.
{"formula": "AgInZrS4", "space_group": "Imma", "property": "relaxed structure and formation energy", "method": {"name": "r²SCAN", "program": "dft", "known_error": "On compounds other than oxides and halides in our tests, it missed measured formation enthalpies by 0.06 eV per atom and volumes by 1.6% on average. Its competing phases and elements may have used any of our builds. Put on one zero, their energies agreed within 0.13 meV per atom in nine of ten, but about one magnetic run in fifty ended in another state."}, "notes": ["A learned potential took the relaxation's first steps, and DFT finished it. No distortion of lower symmetry was looked for, except any that an order of spins or orbitals brings, so the crystal may be unstable against one.", "The hull is built from a list of measured and predicted phases of these elements, in the same method. Most of those were relaxed by a learned potential and then loosely by DFT, which in a few left the potential's cell as it was.", "In our tests the cohesive energies of 22 transition metals missed by 0.4 eV per atom on average, and a compound carries its elements' errors in proportion.", "A label such as S1 counts that element's sites, in the structure's order.", "Our list of phases has no other structure of this formula, so none was compared.", "r²SCAN puts Cu's and Ag's filled d levels too high, so such a compound's gap is typically 0.6 to 1.1 eV too narrow, and can close."], "values": {"formation_energy_eV_per_atom": -1.081, "energy_above_hull_meV_per_atom": 17, "cohesive_energy_eV_per_atom": 4.33, "band_gap_eV": 0.91, "gap_is_direct": true, "least_direct_gap_eV": 0.91, "density_g_per_cm3": 4.62, "volume_Å3_per_atom": 22.72, "magnetic_order": "none", "dimensions_of_bonding": 3, "is_polar": false, "nearest_neighbours_Å": {"Ag–S": 2.51, "Zr–S": 2.57, "In–S": 2.6}, "neighbours": {"Ag": "4 S (2 at 2.51 and 2 at 2.52 Å) [AgS₄ tetrahedron]", "In": "6 S (4 at 2.60 and 2 at 2.74 Å) [InS₆ octahedron, angles 84 to 96°]", "Zr": "6 S (4 at 2.57 and 2 at 2.61 Å) [ZrS₆ octahedron, angles 86 to 94°]", "S1": "1 Ag at 2.52 Å, 2 Zr at 2.57 Å and 1 In at 2.74 Å", "S2": "1 Ag at 2.51 Å, 2 In at 2.60 Å and 1 Zr at 2.61 Å"}, "shortest_distances_of_other_pairs_Å": {"Zr–Zr": 3.77, "In–In": 3.8, "In–Zr": 3.85}, "lowest_mixture_of_other_formulas": [{"formula": "AgInS2", "space_group": "I-42d", "share_of_atoms": 0.571, "formation_energy_eV_per_atom": -0.576, "structure_is_from": "the Materials Project"}, {"formula": "ZrS2", "space_group": "P-3m1", "share_of_atoms": 0.429, "formation_energy_eV_per_atom": -1.793, "structure_is_from": "the Materials Project"}], "energy_above_that_mixture_meV_per_atom": 17}, "structure": {"cell": {"a": 7.541, "b": 7.606, "c": 11.089}, "sites": [["Ag", "4e", 0, 0.25, 0.621], ["In", "4a", 0, 0, 0], ["Zr", "4c", 0.25, 0.25, 0.25], ["S", "8h", 0, 0.0195, 0.2469], ["S", "8i", 0.2334, 0.25, 0.0151]], "relaxed_in": "r²SCAN", "before_relaxation": {"source": "a calculated one from the Alexandria database", "space_group": "Imma", "cell": {"a": 7.556, "b": 7.678, "c": 11.189}, "sites": [["Ag", "4e", 0, 0.25, 0.622], ["In", "4a", 0, 0, 0], ["Zr", "4c", 0.25, 0.25, 0.25], ["S", "8h", 0, 0.0203, 0.2477], ["S", "8i", 0.2339, 0.25, 0.0157]]}}, "notes_on_the_results": {"notes": ["Through its 4 S, Ag shares corners with 6 In and 6 Zr. Through its 6 S, In shares edges with 2 In and 4 Zr, and corners with 6 Ag. Through its 6 S, Zr shares edges with 4 In and 2 Zr, and corners with 6 Ag.", "The formation energy is relative to fcc Ag, tetragonal In, ω-Zr (lower in r²SCAN than its usual form) and orthorhombic S₈.", "No moments survive from a start with parallel spins.", "The band gap is direct, at Γ."]}, "run_times": {"relaxation_and_ground_state": ["The learned potential PET-MAD, first guess at the structure, which DFT may not use (14 atoms): 14 s on 4 vCPUs (AMD EPYC).", "r²SCAN single point, 3 runs (14 atoms): from 13 s (128 k-points) to 16 s (3×3×3 k-mesh, spin-polarised) on 4 vCPUs (AMD EPYC), summing to 44 s.", "r²SCAN relaxation (14 atoms, 72 k-points, 4 steps): 8 s on 16 vCPUs (AMD EPYC).", "r²SCAN single point with band energies (14 atoms, 72 k-points, bands at 92 k-points): 14 s on 16 vCPUs (AMD EPYC).", "r²SCAN single point with band energies (14 atoms, 72 k-points, bands at 11 k-points): 15 s on 4 vCPUs (AMD EPYC).", "Together these used 11 vCPU-minutes."]}}